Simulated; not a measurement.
{"formula": "Ba3ZrRuO7", "space_group": "I4mm", "property": "plasma frequency and Fermi velocity", "method": {"name": "r²SCAN", "program": "The DFT code and BoltzTraP2 26.3.1", "known_error": "In our tests on 28 metals, its plasma frequencies missed the measured ones by 13% in the median and were mostly too high, most of all in the magnets Fe and FeSn, at 1.7 and 2.6 times the measured."}, "notes": ["BoltzTraP2 interpolated the bands from 1202 irreducible k-points. The sums over the Fermi surface are at 300 K, without spin–orbit coupling, averaged over magnetic domains. The plasma frequency is Drude's, unscreened. All electrons are taken to have one mean free path λ, which isn't calculated. Correlations that make electrons heavier are left out.", "These are the figures of the magnetic order that is given, and can change much with that order.", "The remaining notes are on the crystal's structure and ground state.", "Without a U, r²SCAN can turn an insulating oxide or halide with moments into a metal.", "r²SCAN can give a metal moments that are too large, or that the real one lacks, and can choose the wrong order."], "caution": "Some of these results are doubtful; see the notes after them.", "values": {"plasma_frequency_eV": 1.68, "rms_fermi_velocity_1e5_m_per_s": 3.44, "resistivity_times_mean_free_path_1e-16_ohm_m2": 63.3, "lowest_plasma_frequency_eV": 0.06, "highest_plasma_frequency_eV": 2.06, "resistivity_times_mean_free_path_along_best_axis_1e-16_ohm_m2": 42.2, "resistivity_times_mean_free_path_along_worst_axis_1e-16_ohm_m2": null}, "structure": {"cell": {"a": 4.124, "c": 21.536}, "sites": [["Ba", "2a", 0, 0, 0], ["Ba", "2a", 0, 0, 0.1763], ["Ba", "2a", 0, 0, 0.369], ["Zr", "2a", 0, 0, 0.7773], ["Ru", "2a", 0, 0, 0.5845], ["O", "2a", 0, 0, 0.4925], ["O", "2a", 0, 0, 0.6775], ["O", "2a", 0, 0, 0.8748], ["O", "4b", 0, 0.5, 0.0853], ["O", "4b", 0, 0.5, 0.2765]], "relaxed_in": "r²SCAN", "starting_structure": "a calculated one, made by putting other elements into a structure from the Materials Project or the Crystallography Open Database and relaxing it with the learned potential PET-OMat"}, "ground_state": {"method": "r²SCAN", "program": "dft", "energy_above_hull_meV_per_atom": 22, "magnetic_order": "antiferromagnetic", "kind_of_order_is_decided_in_this_method": false}, "notes_on_the_results": {"notes": ["The plasma frequency is 2.06 eV in the ab plane and 0.06 along c, with a root mean square of 1.68. On their own k-mesh, these sums have 0.14 states per eV and atom at the Fermi level.", "The resistivity times λ is 42.2 × 10⁻¹⁶ Ω m² in the ab plane and 42000 along c, with a harmonic mean of 63.3. A product of over 999 isn't given as a value, since it is only rough, and the k-mesh's noise can make it far too low.", "A plasma frequency under 0.2 eV may be mostly the k-mesh's noise.", "The remaining notes are on the crystal's structure and ground state.", "The magnetic order is undecided, since the lowest states are too close to rank with confidence.", "In its magnetic order, a distortion shifts atoms by up to 0.01 Å, which is averaged out in the structure that is given.", "The ground state leaves out spin–orbit coupling, which is strong on Ru, and can change or remove the moments, and with them the order and any gap."]}, "run_times": {"this_property": ["r²SCAN single point with band energies, 9 runs (24 atoms, 288 k-points, spin-polarised): from 73 s (bands at 64 k-points) to 3.8 min (bands at 320 k-points) on 16 vCPUs (AMD EPYC), summing to 25 min.", "BoltzTraP2, band interpolation and Boltzmann transport, 4 runs (24 atoms, 8 bands): from 3 s (64 irreducible k-points) to 11 s (1,202 irreducible k-points) on 4 vCPUs (AMD EPYC), summing to 20 s.", "Together these used 6.6 vCPU-hours."]}}